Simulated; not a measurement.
{"formula": "C14H14Cl2N4Pb", "space_group": "P2/c", "property": "band gap", "method": {"name": "HSE06, without phonons or spin–orbit coupling, but for the values that name the coupling", "program": "dft", "known_error": "In our tests on 150 semiconductors to which it gave 1 to 4 eV, HSE06 missed the measured gap by 0.3 eV on average, and was up to about 1 eV too narrow in ionic ones."}, "notes": ["HSE06's band edges were sought on its k-mesh, at points where the ground state's bands lie at or near their edges, and where its own levels pointed to a narrower gap. So a place that symmetry doesn't fix is usually taken from those bands, and is only rough.", "The change that spin–orbit coupling makes to the gap is from HSE06 made self-consistent with it.", "In our tests on five halides of Tl or Pb, HSE06's gap with the coupling was 0.4 to 1.0 eV narrower than the measured one.", "Coordinates of k are in the reciprocal axes of the conventional cell."], "values": {"band_gap_eV": 2.85, "gap_type": "indirect", "valence_top_at": "near k = (0, 0.2, 0)", "conduction_bottom_at": "Γ", "least_direct_gap_eV": 2.9, "least_direct_gap_at": "near k = (0, 0.14, 0)", "band_gap_with_spin_orbit_eV": 2.82, "least_direct_gap_with_spin_orbit_eV": 2.87}, "structure": {"cell": {"a": 12.891, "b": 4.008, "c": 15.9, "beta": 97.18}, "sites": [["Pb", "2e", 0, 0.0159, 0.25], ["C", "4g", 0.1484, 0.0441, 0.0837], ["C", "4g", 0.22, 0.0201, 0.5276], ["C", "4g", 0.2522, 0.2118, 0.6928], ["C", "4g", 0.312, 0.191, 0.5559], ["C", "4g", 0.3281, 0.2849, 0.6415], ["C", "4g", 0.3666, 0.1568, 0.4072], ["C", "4g", 0.3875, 0.276, 0.4968], ["N", "4g", 0.1634, 0.0511, 0.6648], ["N", "4g", 0.4658, 0.4592, 0.5281], ["H", "4g", 0.0762, 0.1764, 0.0628], ["H", "4g", 0.2017, 0.0612, 0.9627], ["H", "4g", 0.2607, 0.2877, 0.7589], ["H", "4g", 0.293, 0.2636, 0.3771], ["H", "4g", 0.3566, 0.1138, 0.9058], ["H", "4g", 0.3982, 0.4185, 0.6662], ["H", "4g", 0.4304, 0.2248, 0.372], ["Cl", "4g", 0.0955, 0.4734, 0.8635]], "relaxed_in": "r²SCAN+rVV10", "starting_structure": "a measured one from the Crystallography Open Database"}, "ground_state": {"method": "r²SCAN+rVV10", "program": "dft", "energy_above_hull_meV_per_atom": 223, "band_gap_eV": 2.05, "band_gap_with_spin_orbit_eV": 2.03, "magnetic_order": "none"}, "run_times": {"this_property": ["HSE06 single point with band energies, 2 runs (70 atoms): 28 s (6 k-points, bands at 2 k-points) and 43 s (15 k-points, bands at 8 k-points) on 32 vCPUs (AMD EPYC).", "HSE06+SOC single point with band energies (70 atoms, 6 k-points, bands at 2 k-points): 2.0 min on 32 vCPUs (AMD EPYC).", "Together these used 1.7 vCPU-hours."]}}